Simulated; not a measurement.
{"formula": "LiGaCr4O8", "space_group": "F-43m", "property": "band gap", "method": {"name": "HSE06, without phonons or spin–orbit coupling", "program": "dft", "known_error": "In our tests on 44 magnetic insulators of 3d metals, HSE06 missed the measured gap, mostly an edge of absorption, by 0.7 eV on average, and was usually too wide."}, "notes": ["Whether the gap is direct is judged in the zone of the magnetic cell, which is twice as large as the crystal's primitive cell and folds its bands.", "Excitations within a partly filled d shell can absorb light far below this gap.", "The remaining notes are on the crystal's structure and ground state.", "r²SCAN+U can choose the wrong magnetic order, or give one to a crystal that really has none."], "caution": "The crystal's structure or ground state is in some doubt; see the notes after the results.", "values": {"band_gap_eV": 4.41, "gap_type": "direct", "least_direct_gap_eV": 4.41, "sizes_of_the_largest_moments_within_atomic_spheres_μB": {"Cr": 2.42}}, "structure": {"cell": {"a": 8.258}, "sites": [["Li", "4a", 0, 0, 0], ["Ga", "4c", 0.25, 0.25, 0.25], ["Cr", "16e", 0.6281, 0.6281, 0.6281], ["O", "16e", 0.3811, 0.3811, 0.3811], ["O", "16e", 0.8636, 0.8636, 0.8636]], "relaxed_in": "r²SCAN+U (U = 1 eV on Cr)", "starting_structure": "a calculated one, made by putting other elements into a structure from the Materials Project or the Crystallography Open Database and relaxing it with the learned potential PET-OMat"}, "ground_state": {"method": "r²SCAN+U", "program": "dft", "energy_above_hull_meV_per_atom": 0, "band_gap_eV": 2.94, "magnetic_order": "antiferromagnetic"}, "notes_on_the_results": {"notes": ["The remaining notes are on the crystal's structure and ground state.", "In its magnetic order, a distortion strains the crystal by up to 0.3% and shifts atoms by up to 0.02 Å, which is averaged out in the structure that is given."]}, "run_times": {"this_property": ["HSE06 single point (28 atoms, 32 k-points, spin-polarised): 62 s on 16 vCPUs (Intel Xeon)."]}}